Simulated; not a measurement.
{"formula": "V3CrIr4", "space_group": "Cmmm", "property": "electric field gradients and quadrupole couplings", "method": {"name": "r²SCAN", "program": "dft", "known_error": "These runs use the DFT code's usual PAW data, as the ground state did."}, "notes": ["The gradients are for atoms at rest. Vzz is the tensor's principal value of largest size. A coupling is the size of eQVzz/h, for the isotope's tabulated quadrupole moment Q (Stone, IAEA, INDC(NDS)-0833, 2021). A site's number counts its element's sites in the structure's order.", "Spin–orbit coupling is left out, which can move the gradients at and beside Ir. In our tests it moved some heavy elements' by next to nothing, and Bi's in Bi₂Se₃ by over half.", "The gradients are those of the magnetic state, whose order, uneven filling of the orbitals or slight distortion can give a site a gradient or an asymmetry that the structure's symmetry forbids. Where it makes a site's atoms differ, the largest is given. An NQR line leaves out the hyperfine field of that order, which would split it.", "The remaining notes are on the crystal's structure and ground state.", "r²SCAN puts the magnetic metals Cr, Fe and Co too low in energy beside many of their compounds, so one that has been made can seem unstable, most of all where that element is among its competing phases.", "r²SCAN can give a metal moments that are too large, or that the real one lacks, and can choose the wrong order."], "caution": "Some of these results are doubtful; see the notes after them.", "values": {"sites": {"V1": {"Vzz_1e21_V_per_m2": 2.1, "asymmetry": 0.84, "isotope": "51V", "quadrupole_coupling_size_MHz": 2.65, "highest_NQR_line_MHz": 0.524}, "V2": {"Vzz_1e21_V_per_m2": 1.88, "asymmetry": 0.16, "isotope": "51V", "quadrupole_coupling_size_MHz": 2.36, "highest_NQR_line_MHz": 0.505}, "Cr": {"Vzz_1e21_V_per_m2": -1.65, "asymmetry": 0.93, "isotope": "53Cr", "quadrupole_coupling_size_MHz": 5.97, "highest_NQR_line_MHz": 3.39}, "Ir1": {"Vzz_1e21_V_per_m2": 11.1, "asymmetry": 0.36, "Vzz_axis": "at 40° to its shortest bond (to V)", "isotope": "191Ir", "quadrupole_coupling_size_MHz": 220, "highest_NQR_line_MHz": 112}, "Ir2": {"Vzz_1e21_V_per_m2": 12.2, "asymmetry": 0.11, "Vzz_axis": "along a", "isotope": "191Ir", "quadrupole_coupling_size_MHz": 241, "highest_NQR_line_MHz": 121}}}, "structure": {"cell": {"a": 7.184, "b": 7.777, "c": 3.918}, "sites": [["V", "2a", 0, 0, 0], ["V", "4j", 0, 0.2755, 0.5], ["Cr", "2b", 0.5, 0, 0], ["Ir", "4e", 0.25, 0.25, 0], ["Ir", "4h", 0.2309, 0, 0.5]], "relaxed_in": "r²SCAN", "starting_structure": "a calculated one, made by putting other elements into a structure from the Materials Project or the Crystallography Open Database and relaxing it with the learned potential PET-OMat"}, "ground_state": {"method": "r²SCAN", "program": "dft", "energy_above_hull_meV_per_atom": 24, "magnetic_order": "ferrimagnetic"}, "notes_on_the_results": {"notes": ["By Löwdin's projections in the DFT code, Ir1's d orbitals hold 7.96 electrons, and dxy + dx²−y² − (dxz + dyz)/2 − dz² is −0.04, with z along the axis of Vzz; Ir2's d orbitals hold 7.94 electrons, and dxy + dx²−y² − (dxz + dyz)/2 − dz² is −0.01, with z along the axis of Vzz. These counts move charge from anions to cations, so they compare only between sites with like neighbours, and to about 0.03 electron. A positive imbalance makes Vzz more positive, but uneven p orbitals, which aren't counted, often outweigh it.", "The gradient at Ir1 and Ir2 is less sure than the known error says.", "At V1, V2 and Cr, a coarser mesh of k-points may change the gradient by up to a quarter, or by 0.04 × 10²¹ V/m² where it is small.", "Where the asymmetry is near 1, Vzz's sign and axis say little."]}, "run_times": {"this_property": ["r²SCAN single point with electric field gradients (8 atoms, 3,840 k-points, spin-polarised): 98 s on 16 vCPUs (Intel Xeon).", "r²SCAN single point with electric field gradients on a coarser k-mesh as a check (8 atoms, 1,728 k-points, spin-polarised): 93 s on 16 vCPUs (Intel Xeon).", "r²SCAN single point (8 atoms, 784 k-points, spin-polarised): 40 s on 16 vCPUs (AMD EPYC).", "Together these used 62 vCPU-minutes."]}}